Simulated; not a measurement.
{"formula": "Ga2TeSeS", "space_group": "Cc", "property": "Bader charges", "method": {"name": "r²SCAN+rVV10, with Bader's analysis of the density", "program": "our DFT code", "known_error": "In our tests on over 100 crystals, our DFT code's and VASP's mean charges of an element differed by 0.01 e in the median, and by about 0.3 e at most, in perchlorates, where our DFT code's match a calculation with all the electrons."}, "notes": ["Sites are numbered by element in the order of the structure's list, and are given only where an element's atoms differ by 0.05 e or more.", "A Bader charge is not an oxidation state: in a salt it's usually smaller, and in an alloy it also counts how the atoms share the space.", "Our own script averages the atoms' charges, and gives any maximum of the density on a bond between two like atoms of a non-metal or metalloid to those atoms.", "The values leave out spin–orbit coupling.", "The remaining notes are on the crystal's structure and ground state.", "The gap in r²SCAN+rVV10 is typically 20 to 30% too narrow, by our tests.", "With spin–orbit coupling a gap in r²SCAN+rVV10 is usually too narrow, so it needn't be nearer the real one than the gap without."], "values": {"mean_charges_e": {"Ga": 1.0, "Te": -0.4, "Se": -0.74, "S": -0.87}, "charges_of_unlike_sites_e": {"Ga1": 0.96, "Ga2": 1.05}, "mean_basin_volumes_Å3": {"Ga": 15.1, "Te": 36.9, "Se": 32.1, "S": 31.2}}, "structure": {"cell": {"a": 11.988, "b": 6.655, "c": 7.566, "beta": 120.22}, "sites": [["Ga", "4a", 0, 0.0626, 0], ["Ga", "4a", 0.1487, 0.3997, 0.4877], ["Te", "4a", 0.3522, 0.3692, 0.1042], ["Se", "4a", 0.0201, 0.414, 0.112], ["S", "4a", 0.1892, 0.0902, 0.6132]], "relaxed_in": "r²SCAN+rVV10", "starting_structure": "a calculated one from the Open Quantum Materials Database"}, "ground_state": {"method": "r²SCAN+rVV10", "program": "our DFT code", "energy_above_hull_meV_per_atom": 40, "magnetic_order": "none"}, "run_times": {"this_property": ["Our DFT code, r²SCAN+rVV10 single point with Bader charges (10 atoms, 144 k-points): 47 s on 4 vCPUs (AMD EPYC)."]}}